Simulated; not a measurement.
{"formula": "Tl2C2O4", "space_group": "P2_1/c", "property": "Bader charges", "method": {"name": "r²SCAN, with Bader's analysis of the density", "program": "our DFT code", "known_error": "In our tests on over 100 crystals, our DFT code's and VASP's mean charges of an element differed by 0.01 e in the median, and by about 0.3 e at most, in perchlorates, where our DFT code's match a calculation with all the electrons."}, "notes": ["A Bader charge is not an oxidation state: in a salt it's usually smaller, and in an alloy it also counts how the atoms share the space.", "Our own script averages the atoms' charges, and gives any maximum of the density on a bond between two like atoms of a non-metal or metalloid to those atoms.", "The values leave out spin–orbit coupling.", "The remaining notes are on the crystal's structure and ground state.", "The gap in r²SCAN is typically 20 to 30% too narrow, by our tests."], "values": {"mean_charges_e": {"Tl": 0.8, "C": 1.73, "O": -1.27}, "mean_basin_volumes_Å3": {"Tl": 29.5, "C": 4.4, "O": 15.2}}, "structure": {"cell": {"a": 6.712, "b": 5.791, "c": 6.705, "beta": 98.4}, "sites": [["Tl", "4e", 0.1882, 0.0584, 0.3194], ["C", "4e", 0.4305, 0.597, 0.4472], ["O", "4e", 0.2447, 0.5805, 0.4516], ["O", "4e", 0.4857, 0.2411, 0.6348]], "relaxed_in": "r²SCAN", "starting_structure": "a measured one from the Crystallography Open Database"}, "ground_state": {"method": "r²SCAN", "program": "our DFT code", "energy_above_hull_meV_per_atom": 43, "magnetic_order": "none"}, "run_times": {"this_property": ["Our DFT code, r²SCAN single point with Bader charges (16 atoms, 168 k-points): 10 s on 16 vCPUs (AMD EPYC)."]}}